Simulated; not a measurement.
{"title": "Hydrogen abstraction by a radical, on AlN(10-10), with one NH₂ on each top Al and one H on each top N: first AlMe₂Cl monomer binds at N–H and loses Me as CH₄; and in this step the radical N takes a hydrogen from the grafted group's Me", "sort": "hydrogen abstraction by a radical", "process": "Steps of this sort occur in a plasma's half-cycle of atomic layer deposition. These molecules and this surface are one of many combinations that were calculated for comparison, and need not be a working process.", "equation": "N–AlMeCl* + N → N–AlCl(CH₂)* + NH", "notation": "A star marks what is bound to the surface. The atoms before a grafted atom count the surface's hydrogens that its ligands have taken, and it may be bonded to more. Me is methyl.", "surface": "AlN(10-10), with one NH₂ on each top Al and one H on each top N, carrying the product of N–H* + AlMe₂Cl → N–AlMeCl* + CH₄. Its Al atom is bonded to one N and one NH₂ of the face's own", "molecules": ["AlMe₂Cl, chlorodimethylaluminium (DMAC)", "N, nitrogen atom"], "series": [{"series": "on AlN(10-10), with one NH₂ on each top Al and one H on each top N: first a precursor of Al binds at N–H and loses Me as CH₄; and in this step the radical N takes a hydrogen from the grafted group's Me", "what_changes": "the rest of the precursor", "here": "AlMe₂Cl monomer"}, {"series": "on AlN(10-10), with one NH₂ on each top Al and one H on each top N: first AlMe₂Cl monomer binds at N–H and loses Me as CH₄; and in this step the radical R takes a hydrogen from the grafted group's Me", "what_changes": "the radical R", "here": "N"}], "method": {"slab": "The slab was cut from the bulk crystal, with 4 bilayers and the same ending on its back. That and the lowest 2 bilayers are held. The best arrangements from annealing with the learned potential PET-MAD-S were at most 0.01 eV lower in DFT. The cell has r²SCAN+rVV10's own lattice constants. For this record DFT relaxed all but the 72 held atoms of the slab's 149 (Al₄₉CH₃₈N₆₀Cl), in a periodic cell of 10.56 by 9.95 Å at 118° (0.93 nm²) that is 30 Å high. Any DFT that went into making the slab beforehand, as for its lattice constants, was done in our DFT code, another plane-wave PAW code.", "dft": "Plane-wave PAW DFT in VASP 6.6.1, with a cutoff of 500 eV, the Γ point alone, Gaussian smearing of 0.01 eV and a dipole correction. Each gas is one molecule in a box, at the same cutoff. The PAW datasets are VASP's Al, C_GW_new, Cl_h, H_GW and N_GW_new, whose projectors are applied in real space on slabs. Structures were converged on r²SCAN+rVV10's own forces, to 0.03 eV/Å unless a doubt says otherwise, by our optimiser, in which a learned potential only chooses the next point. Each energy is then a single point from a fresh start, with its total moment held at a whole number. Where a closed shell on a slab had orbitals that polarise easily, or a narrow gap, a start with opposed moments was tried too, and a triplet if that won, if the gap was narrow or, in r²SCAN+rVV10, if one atom had filled and empty levels close together. A molecule with a small gap was tried at other total moments. Other methods began from r²SCAN+rVV10's moments, and on a slab kept an open shell's total. The lowest state is given, and that search can miss a lower one. The values in HSE06-D3(BJ), rev-vdW-DF2 and RPBE are such single points on r²SCAN+rVV10's structures, and not those methods' own minima or saddles. RPBE has no dispersion term, so can put a state that dispersion binds, as it does a large adsorbed molecule, far too high. Short launches in RPBE start each run, seed its spins, and print the charges of r²SCAN+rVV10's orbitals, which they then hold still. Their energies and forces, of which VASP can warn, aren't used.", "search": "The radical was set down by rule at the 2 most open sites, and the path was sought in DFT from there. A wider search, with a learned potential, gave no path that DFT followed without other bonds changing. Another path, or another reaction altogether, may exist.", "zero_point_terms": "They are harmonic, from the vibrations of 6 atoms at and around the reacting bonds, with all the others held. Each is for r²SCAN+rVV10's own states, and needn't suit a method whose value is between others. DFT's are from central differences of 0.03 Å, which soften the turning of an X–H, so that a free H₂'s or HF's reads up to about 200i cm⁻¹. "}, "known_errors": ["This sort of step hasn't been checked against measurements. Where 17 of our saddles' energies from the gas were set against experiments, mostly for small molecules on silicon and metals, r²SCAN+rVV10 was off by 0.38 eV on average (70% of their mean size), and too low in 16. On the same structures the error was 0.30 eV (55%) in rev-vdW-DF2, 0.28 eV (51%) in RPBE. These checks, and any counts of repeated searches, are from calculations in our DFT code, another code. On our DFT code's structures for 81 cases, VASP's barriers and energies differed from that code's by a mean 0.016 eV in r²SCAN+rVV10 (1.4% of their mean size), by 0.009 eV or less in HSE06-D3(BJ) and RPBE (under 1%), and by 0.031 eV in rev-vdW-DF2 (3%). In the 38 quickest of 64 cases that were repeated whole, r²SCAN+rVV10's values differed by a median 0.013 eV (1%). But three of those searches ended with another path or site, and had values up to fourfold, or 1.5 eV, apart.", "In our DFT code, a finer k-mesh moved barriers and reaction energies by under 0.01 eV on average (under 1%), and by 0.17 eV at most.", "Energies are electronic ones, extrapolated to no smearing, with no zero-point, thermal or entropy terms and no spin–orbit coupling. They hold for this slab and coverage, and the slab's size wasn't varied for this case."], "reacting_bonds": {"where_the_product's_search_began": "from a CH₃ bonded to one Al", "bonds_to_form": ["N150–H147"], "bonds_to_break": ["C145–H147"]}, "outcome": "No path for this step was found, so the barrier is unknown. One search ended thus: “The path has a hump, at which no saddle was found.” The product is the lowest that a separate search with the potential found, relaxed by DFT.", "values": [{"quantity": "barrier", "definition": "No path was found.", "eV": null}, {"quantity": "reaction energy", "definition": "The energy of the products apart less that of the reactants apart. It's negative where the step releases energy.", "eV": {"r²SCAN+rVV10": 0.72, "HSE06-D3(BJ)": 0.74, "rev-vdW-DF2": 0.71, "RPBE": 0.53}, "agreement": "The slab's 3 methods with dispersion agree on the sign, and span 0.03 eV, or 4% of r²SCAN+rVV10's value. RPBE, without dispersion, has the same sign as r²SCAN+rVV10.", "zero_point_term_to_add_eV": {"r²SCAN+rVV10": -0.17}}], "notes": ["HSE06-D3(BJ)'s exact exchange is on VASP's coarser grid (PRECFOCK = Fast). "], "states": {"about": "All of these are r²SCAN+rVV10's, unless a key names another method. An atom's number is its place in the cell, and a bonded neighbour is any atom within about 1.3 times the sum of the covalent radii, which at a saddle can be a mere contact. Stiff vibrations are the harmonic ones above 1300 cm⁻¹, of the atoms around the reacting bonds alone. An atom's moment is that within its Voronoi cell. A slab's gap and edges are those of the whole thin slab at its k-points, surface states and underside included, so they aren't the material's own. Where a molecule has no bound empty level, its LUMO is a state of its box. The dipole is the whole cell's, and is positive where its positive end is on top. Bader's charges are from VASP's smooth valence density, in basins that critic2 found, and in tests lay up to 0.23 e from those of our DFT code (about 6% of Si's, and 10% of H's). ", "in_order": [{"state": "the surface before the step", "is": "a minimum", "lengths_Å": {"C145–H147": 1.09}, "stiff_vibrations_per_cm": [1442, 1462, 2990, 3061, 3078], "bonded_neighbours_Å": {"C145": "H147 1.09, H148 1.10, H146 1.10, Al144 1.97", "H147": "C145 1.09"}, "bader_charges_e": {"C145": -0.67, "H147": -0.04}, "gap_eV": {"r²SCAN+rVV10": 4.19, "HSE06-D3(BJ)": 4.94}, "band_edges_from_the_vacuum_eV": {"r²SCAN+rVV10": {"highest_filled": -5.77, "lowest_empty": -1.59}, "HSE06-D3(BJ)": {"highest_filled": -6.44, "lowest_empty": -1.5}}, "dipole_e_Å": -0.25}, {"state": "the arriving gas", "is": "an atom of N", "bonded_neighbours_Å": {"N150": "none"}, "bader_charges_e": {"N150": 0.0}, "moments_muB": {"molecule": 3.0, "N150": 3.0}}, {"state": "the surface after the step", "is": "a minimum", "stiff_vibrations_per_cm": [1376, 3043, 3127], "bonded_neighbours_Å": {"C145": "H146 1.09, H148 1.10, Al144 1.97"}, "bader_charges_e": {"C145": -0.76}, "moments_muB": {"cell": 1.0, "C145": 0.69}, "gap_eV": {"r²SCAN+rVV10": 2.9, "HSE06-D3(BJ)": 3.68}, "band_edges_from_the_vacuum_eV": {"r²SCAN+rVV10": {"highest_filled": -5.65, "lowest_empty": -2.75}, "HSE06-D3(BJ)": {"highest_filled": -6.13, "lowest_empty": -2.45}}, "dipole_e_Å": -0.36, "other_bonds_since_the_reactants": "N105–Al144 formed"}, {"state": "the leaving gas", "is": "a molecule of NH", "lengths_Å": {"N150–H147": 1.04}, "stiff_vibrations_per_cm": [3247], "bonded_neighbours_Å": {"H147": "N150 1.04", "N150": "H147 1.04"}, "bader_charges_e": {"H147": 0.36, "N150": -0.36}, "moments_muB": {"molecule": 2.0, "N150": 1.85, "H147": 0.15}, "homo_lumo_gap_eV": {"r²SCAN+rVV10": 5.1, "HSE06-D3(BJ)": 6.36}}]}, "structures": {"about": "Positions in Å of the reacting groups and the atoms that hold them, with the vacuum along +z. The slab is periodic in its plane, so two bonded atoms may be printed a cell apart. The minima and saddles are r²SCAN+rVV10's.", "the surface before the step": "Al144 1.89 6.59 19.40; C145 3.39 6.91 20.64; H146 3.03 7.60 21.41; H147 4.35 7.31 20.29; H148 3.62 5.98 21.16", "the surface after the step": "Al144 2.01 6.29 19.41; C145 3.41 7.05 20.57; H146 4.50 6.97 20.55; H148 3.09 7.54 21.49"}, "run_times": ["search for the lowest product with the learned potential PET-MAD and D3(BJ), 2 runs (150 to 154 atoms): 660 to 663 s each on 16 vCPUs (AMD EPYC).", "first guesses at the step's saddles with the learned potential PET-MAD and D3(BJ) (154 atoms): 395 s on 16 vCPUs (Intel Xeon).", "relaxations with a learned potential, and not DFT (149 atoms): 42 s on one shared H100.", "checks of the proposed structures with the learned potential PET-MAD and D3(BJ) (154 atoms): 62 s on 8 vCPUs (AMD EPYC).", "r²SCAN+rVV10 relaxation in VASP, with the learned potential PET-MAD choosing the steps, 15 runs (144 to 149 atoms): 223 to 1,431 s each on 32 vCPUs (AMD EPYC, Intel Xeon).", "r²SCAN+rVV10 single point in VASP, after a rough start in RPBE, 15 runs (144 to 149 atoms): 198 to 585 s each on 32 vCPUs (AMD EPYC, Intel Xeon).", "r²SCAN+rVV10 relaxation of a molecule in VASP, with the learned potential PET-MAD choosing the steps, 3 runs (1 to 10 atoms): 132 to 507 s each on 8 vCPUs (AMD EPYC).", "r²SCAN+rVV10 single point of a molecule in VASP, after a rough start in RPBE, 3 runs (1 to 10 atoms): 121 to 318 s each on 8 vCPUs (AMD EPYC, Intel Xeon).", "r²SCAN+rVV10 search for saddles and their ends in VASP, with the learned potential PET-MAD choosing the steps (150 atoms): 66,647 s on 32 vCPUs (AMD EPYC).", "rev-vdW-DF2 single point of a molecule in VASP, after a rough start in RPBE, 2 runs (1 to 2 atoms): 201 to 261 s each on 8 vCPUs (AMD EPYC).", "RPBE single point of a molecule in VASP, after a rough start in RPBE, 2 runs (1 to 2 atoms): 110 to 131 s each on 8 vCPUs (AMD EPYC).", "HSE06-D3(BJ) single point of a molecule in VASP, after a rough start in RPBE, 2 runs (1 to 2 atoms): 145 to 170 s each on 8 vCPUs (AMD EPYC, Intel Xeon).", "rev-vdW-DF2 single point in VASP, after a rough start in RPBE, 4 runs (148 to 149 atoms): 162 to 364 s each on 16 vCPUs (AMD EPYC, Intel Xeon).", "RPBE single point in VASP, after a rough start in RPBE, 4 runs (148 to 149 atoms): 141 to 593 s each on 16 vCPUs (AMD EPYC, Intel Xeon).", "HSE06-D3(BJ) single point in VASP, after a rough start in RPBE, 4 runs (148 to 149 atoms): 357 to 1,071 s each on 32 vCPUs (AMD EPYC).", "r²SCAN+rVV10 force constants by finite differences in VASP, 4 runs (148 to 149 atoms): 1,414 to 3,248 s each on 32 vCPUs (AMD EPYC).", "r²SCAN+rVV10 force constants by finite differences in VASP, 2 runs (1 to 2 atoms): 723 to 1,185 s each on 8 vCPUs (AMD EPYC, Intel Xeon).", "search for the step's paths with the learned potential PET-MAD and D3(BJ) (150 atoms): 7,310 s on 16 vCPUs (Intel Xeon)."]}